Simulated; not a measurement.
{"formula": "Ba2Ca2As2O", "space_group": "I4/mmm", "property": "effective masses", "method": {"name": "r²SCAN+rVV10 without spin–orbit coupling or phonons, as the bare bands' conductivity masses, averaged over each edge's carriers at 300 K", "program": "The DFT code and BoltzTraP2 26.3.1", "known_error": "In our tests against HSE06 with spin–orbit coupling, r²SCAN's mean masses were 8% off for the electrons of 12 semiconductors and 13% off for the holes of nine, which were mostly too light."}, "notes": ["A carrier's mass is the harmonic mean over directions.", "The distance to the next band is the least at one k-point, among the states within 0.1 eV of the edge.", "Coordinates of k are in the reciprocal axes of the conventional cell."], "caution": "The crystal's structure or ground state is in some doubt; see the notes after the results.", "values": {"electron_mass_mₑ": 0.26, "electron_masses_by_direction_mₑ": {"in the ab plane": 0.19, "along c": 1.2}, "electron_density_of_states_mass_mₑ": 0.33, "effective_density_of_conduction_states_at_300_K_per_cm3": 4.7e+18, "conduction_bottom_at": "zone-boundary point k = (0, 0, 1)", "distance_to_the_next_conduction_band_eV": 1.16, "hole_mass_mₑ": 0.34, "hole_masses_by_direction_mₑ": {"in the ab plane": 0.24, "along c": 1.9}, "hole_density_of_states_mass_mₑ": 0.8, "effective_density_of_valence_states_at_300_K_per_cm3": 1.8e+19, "valence_top_at": "zone-boundary point k = (0, 0, 1)", "distance_to_the_next_valence_band_eV": 0.0}, "structure": {"cell": {"a": 4.692, "c": 16.899}, "sites": [["Ba", "4e", 0, 0, 0.1691], ["Ca", "4c", 0, 0.5, 0], ["As", "4e", 0, 0, 0.375], ["O", "2a", 0, 0, 0]], "relaxed_in": "r²SCAN+rVV10", "starting_structure": "a calculated one, made by putting other elements into a structure from the Materials Project or the Crystallography Open Database and relaxing it with the learned potential PET-OMat"}, "ground_state": {"method": "r²SCAN+rVV10", "program": "dft", "energy_above_hull_meV_per_atom": 0, "magnetic_order": "none"}, "notes_on_the_results": {"notes": ["Two bands meet at the valence top.", "The remaining notes are on the crystal's structure and ground state.", "At its size, the gap in r²SCAN+rVV10 is typically 20 to 40% too narrow, by our tests, and can be under half the real one."]}, "run_times": {"this_property": ["r²SCAN+rVV10 single point with band energies, 3 runs (7 atoms, 147 k-points): from 9 s (bands at 1 k-point) to 13 s (bands at 60 k-points) on 4 vCPUs (AMD EPYC), summing to 35 s.", "r²SCAN+rVV10 single point with band energies, 4 runs (7 atoms, 147 k-points): from 8 s (bands at 188 k-points) to 10 s (bands at 320 k-points) on 16 vCPUs (AMD EPYC), summing to 35 s.", "BoltzTraP2, band interpolation and Boltzmann transport (7 atoms, 4 bands, 388 irreducible k-points): 14 s on 4 vCPUs (Intel Xeon).", "Together these used 13 vCPU-minutes."]}}